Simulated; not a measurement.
{"material": "amorphous Ta₀.₇La₀.₃O₂.₂ on GaN", "family": "amorphous insulators on GaN and silicon carbide", "design": {"channel": "GaN", "host": "Ta", "guest": "La", "share": 0.3, "nitrogen": 0}, "what": "one cell of amorphous Ta₀.₇La₀.₃O₂.₂", "formula": "La9Ta21O66", "method": "Quenched from the melt with the learned potential PET-MAD, which also gave the vibrations, and relaxed with its cell in r²SCAN (our DFT code). The gap with vibrations is from one snapshot, so its difference from the gap at rest is noisy. A gap is at Γ. It passes over one filled level for every 20 anions, and up to as many empty ones that are spread over fewer than ten atoms. The optical permittivity is from r²SCAN in VASP.", "check_against_measurements": {"summary": "Barriers for holes were compared with 18 photoemission values from three groups, mostly of simple oxides on GaN. A change of insulator within one group's values was 0.63 eV off, against 1.03 eV for predicting no change, but among the metal oxides alone it was hardly better than predicting no change. Barriers for electrons failed the same check (1.6 eV off, no better than no change), and oxynitrides, the interface's own dipole and the other properties are unchecked.", "properties": {"barrier for holes": {"bar": "missed, with an error in a change of 0.63 eV, where 0.5 was allowed and predicting no change gives 1.03", "least_change_taken_as_resolved": "0.65 eV"}}, "failed": {"barrier for electrons": "an error in a change of 1.63 eV, against a bar of 0.50 and 1.60 for predicting no change"}}, "known_limit": "Against 12 measured cases on GaN and SiC, ten of this method's conduction edges were within about 0.8 eV, as often high as low. MgO's was about 3 eV too low, and that of an oxide of Al and Ti 1.5 eV too high. So a change in the barrier for electrons between insulators was no better than predicting none.", "caveats": ["By our own rule, a cell is partly crystallised if its cations' strongest Bragg peak is over half a perfect crystal's. Glassy ones have 0.15 to 0.4 of it, and some lie between.", "The hybrid's gaps of these glasses can miss those of real films by about 2 eV either way. Silica's is 9.9 eV against a measured 8.9 (Afanas'ev and Stesmans, 2000), and MgO's barriers on GaN are 2.3 eV for holes and 0.1 for electrons, against a measured 1.2 and 2.8 (Supardan and colleagues, 2019)."], "quench_ps": 13.8, "partly_crystallised": false, "density_g_cm3": 7.472, "optical_permittivity_zz": 4.165, "gap_ev": {"r2scan": 4.017, "hse06": 5.103, "dielectric_dependent_pbe0": 5.778, "dielectric_dependent_pbe0_with_vibrations": 5.411}, "cations": {"La": {"anions_around": 7.889, "median_bond_angstrom": 2.524}, "Ta": {"anions_around": 5.81, "median_bond_angstrom": 1.973}}, "largest_force_left_ev_angstrom": 0.029, "structure_from_learned_potential": {"lattice_angstrom": [[11.112, 0.0, 0.0], [0.0, 11.112, 0.0], [0.0, 0.0, 11.112]], "sites_fractional": [["O", 0.9685, 0.816, 0.2133], ["La", 0.9552, 0.2335, 0.4315], ["O", 0.7849, 0.4453, 0.1061], ["O", 0.2074, 0.9071, 0.7868], ["Ta", 0.2861, 0.2817, 0.5523], ["O", 0.2875, 0.9327, 0.2144], ["O", 0.7136, 0.3424, 0.7348], ["Ta", 0.9431, 0.7013, 0.6977], ["O", 0.9381, 0.541, 0.72], ["O", 0.9993, 0.5851, 0.1892], ["O", 0.7112, 0.1352, 0.463], ["O", 0.7855, 0.7463, 0.7541], ["O", 0.271, 0.398, 0.976], ["O", 0.6604, 0.9459, 0.1087], ["La", 0.8919, 0.709, 0.0243], ["Ta", 0.6497, 0.8421, 0.7149], ["O", 0.0949, 0.0943, 0.2537], ["O", 0.1162, 0.2444, 0.0782], ["Ta", 0.1684, 0.516, 0.9176], ["O", 0.9838, 0.0225, 0.4623], ["O", 0.4013, 0.8705, 0.9759], ["O", 0.1778, 0.2495, 0.412], ["Ta", 0.0782, 0.6964, 0.2931], ["Ta", 0.0472, 0.9303, 0.8598], ["Ta", 0.0022, 0.971, 0.3026], ["O", 0.5317, 0.967, 0.3393], ["O", 0.008, 0.3482, 0.2572], ["O", 0.4808, 0.8693, 0.7161], ["O", 0.1105, 0.8455, 0.3822], ["O", 0.8007, 0.3724, 0.3648], ["O", 0.8878, 0.9379, 0.9567], ["O", 0.0967, 0.3549, 0.835], ["Ta", 0.3897, 0.8842, 0.3476], ["La", 0.1468, 0.937, 0.5791], ["O", 0.1654, 0.4108, 0.5858], ["Ta", 0.8807, 0.4589, 0.2402], ["O", 0.6372, 0.8515, 0.8925], ["O", 0.6836, 0.689, 0.101], ["Ta", 0.487, 0.604, 0.5409], ["O", 0.0106, 0.5244, 0.9707], ["O", 0.4203, 0.257, 0.4605], ["O", 0.1166, 0.5924, 0.4206], ["O", 0.5628, 0.2052, 0.6722], ["O", 0.3328, 0.1682, 0.9184], ["Ta", 0.7359, 0.7066, 0.4247], ["O", 0.0802, 0.1028, 0.8724], ["O", 0.7307, 0.8579, 0.3603], ["O", 0.863, 0.7159, 0.533], ["Ta", 0.6262, 0.5274, 0.0144], ["Ta", 0.6875, 0.0417, 0.3221], ["Ta", 0.1761, 0.2345, 0.9264], ["O", 0.6188, 0.7346, 0.5706], ["O", 0.4157, 0.7265, 0.4017], ["O", 0.0137, 0.745, 0.8572], ["O", 0.8502, 0.0471, 0.2649], ["La", 0.3943, 0.5684, 0.2475], ["Ta", 0.1949, 0.2721, 0.2366], ["O", 0.2494, 0.1412, 0.6349], ["La", 0.4947, 0.2351, 0.0576], ["O", 0.2141, 0.5645, 0.7606], ["Ta", 0.742, 0.0495, 0.9685], ["La", 0.8808, 0.385, 0.8597], ["O", 0.3406, 0.2067, 0.1947], ["O", 0.5735, 0.4429, 0.5612], ["Ta", 0.5423, 0.3886, 0.7256], ["La", 0.4187, 0.068, 0.7581], ["O", 0.3533, 0.5071, 0.4765], ["La", 0.3613, 0.7222, 0.8104], ["Ta", 0.7369, 0.1702, 0.6677], ["Ta", 0.571, 0.8102, 0.0512], ["O", 0.8001, 0.128, 0.8168], ["O", 0.5006, 0.5683, 0.718], ["O", 0.1339, 0.8857, 0.0212], ["O", 0.2452, 0.4295, 0.2353], ["Ta", 0.2738, 0.8252, 0.0822], ["O", 0.6975, 0.9892, 0.6605], ["O", 0.3308, 0.9548, 0.481], ["Ta", 0.2024, 0.5751, 0.5749], ["O", 0.7782, 0.1815, 0.048], ["O", 0.4511, 0.7739, 0.1733], ["O", 0.8808, 0.2376, 0.6186], ["O", 0.8221, 0.609, 0.3181], ["La", 0.5944, 0.3337, 0.3776], ["O", 0.5458, 0.442, 0.1534], ["O", 0.9762, 0.9135, 0.7088], ["O", 0.5944, 0.5908, 0.3951], ["O", 0.5546, 0.4036, 0.9063], ["O", 0.0989, 0.7136, 0.6144], ["O", 0.2461, 0.6608, 0.988], ["O", 0.6173, 0.1692, 0.2395], ["O", 0.3809, 0.3397, 0.6991], ["O", 0.5792, 0.0944, 0.9203], ["O", 0.7553, 0.5541, 0.9111], ["O", 0.5086, 0.6446, 0.971], ["O", 0.2238, 0.704, 0.2121], ["O", 0.3364, 0.6867, 0.6034]]}, "structure_after_r2scan": {"lattice_angstrom": [[11.408, -0.113, -0.565], [-0.113, 10.272, -0.088], [-0.565, -0.088, 11.611]], "sites_fractional": [["O", 0.0023, 0.8222, 0.1763], ["La", 0.9927, 0.2691, 0.4912], ["O", 0.7249, 0.4295, 0.1816], ["O", 0.2347, 0.9248, 0.7698], ["Ta", 0.3115, 0.2839, 0.5219], ["O", 0.3498, 0.9741, 0.184], ["O", 0.7305, 0.3569, 0.7242], ["Ta", 0.9483, 0.7131, 0.7029], ["O", 0.9823, 0.5483, 0.7596], ["O", 0.9655, 0.5811, 0.196], ["O", 0.7151, 0.1425, 0.4844], ["O", 0.8024, 0.7444, 0.7759], ["O", 0.2536, 0.4395, 0.9657], ["O", 0.6382, 0.9549, 0.101], ["La", 0.8772, 0.7174, 0.009], ["Ta", 0.6485, 0.8251, 0.7265], ["O", 0.0855, 0.1001, 0.2219], ["O", 0.0577, 0.2807, 0.0594], ["Ta", 0.1265, 0.5516, 0.8848], ["O", 0.0231, 0.051, 0.4397], ["O", 0.4115, 0.8793, 0.9706], ["O", 0.1942, 0.2704, 0.3819], ["Ta", 0.0967, 0.6775, 0.2699], ["Ta", 0.0966, 0.9444, 0.8376], ["Ta", 0.9975, 0.9752, 0.2843], ["O", 0.5523, 0.9255, 0.3511], ["O", 0.9815, 0.3378, 0.2774], ["O", 0.4913, 0.8853, 0.7208], ["O", 0.0795, 0.8287, 0.372], ["O", 0.8194, 0.3922, 0.4129], ["O", 0.8444, 0.9376, 0.9843], ["O", 0.092, 0.3628, 0.8423], ["Ta", 0.3994, 0.8568, 0.3193], ["La", 0.1675, 0.923, 0.5484], ["O", 0.1585, 0.3931, 0.577], ["Ta", 0.8598, 0.4677, 0.2734], ["O", 0.6229, 0.8028, 0.8946], ["O", 0.6839, 0.6724, 0.1038], ["Ta", 0.4799, 0.6031, 0.5285], ["O", 0.0138, 0.5433, 0.9868], ["O", 0.4318, 0.2488, 0.4354], ["O", 0.1257, 0.5939, 0.4142], ["O", 0.576, 0.1951, 0.6778], ["O", 0.3189, 0.1678, 0.9299], ["Ta", 0.7371, 0.6971, 0.4518], ["O", 0.0805, 0.1215, 0.8699], ["O", 0.7629, 0.873, 0.4332], ["O", 0.8428, 0.6482, 0.5725], ["Ta", 0.6228, 0.4894, 0.0297], ["Ta", 0.6967, 0.0309, 0.3548], ["Ta", 0.182, 0.2621, 0.9603], ["O", 0.6153, 0.7361, 0.5769], ["O", 0.4102, 0.6908, 0.3883], ["O", 0.0453, 0.7554, 0.8623], ["O", 0.8357, 0.0261, 0.2723], ["La", 0.3509, 0.5283, 0.1354], ["Ta", 0.1369, 0.2987, 0.223], ["O", 0.2653, 0.1294, 0.5944], ["La", 0.4641, 0.1526, 0.0945], ["O", 0.2197, 0.5776, 0.747], ["Ta", 0.7335, 0.0692, 0.9821], ["La", 0.8908, 0.3436, 0.8981], ["O", 0.2734, 0.2692, 0.1345], ["O", 0.5654, 0.4417, 0.555], ["Ta", 0.5615, 0.3889, 0.7209], ["La", 0.4143, 0.095, 0.7682], ["O", 0.3421, 0.4833, 0.5039], ["La", 0.3837, 0.7124, 0.8082], ["Ta", 0.7456, 0.1649, 0.6737], ["Ta", 0.57, 0.7947, 0.0495], ["O", 0.7832, 0.1362, 0.8356], ["O", 0.5146, 0.5808, 0.7111], ["O", 0.1595, 0.9289, 0.0033], ["O", 0.175, 0.4849, 0.2202], ["Ta", 0.2881, 0.8442, 0.0674], ["O", 0.7161, 0.9725, 0.6743], ["O", 0.3152, 0.9352, 0.4212], ["Ta", 0.1995, 0.5743, 0.5742], ["O", 0.7949, 0.2154, 0.0517], ["O", 0.4517, 0.7544, 0.1594], ["O", 0.8975, 0.2156, 0.6485], ["O", 0.8248, 0.6384, 0.3359], ["La", 0.6087, 0.3458, 0.3758], ["O", 0.513, 0.39, 0.1222], ["O", 0.9924, 0.9093, 0.7005], ["O", 0.6013, 0.5881, 0.4004], ["O", 0.5665, 0.3927, 0.887], ["O", 0.0821, 0.7065, 0.6043], ["O", 0.2492, 0.6802, 0.9792], ["O", 0.6146, 0.1557, 0.2629], ["O", 0.3994, 0.3257, 0.682], ["O", 0.5683, 0.1065, 0.932], ["O", 0.7684, 0.5051, 0.9646], ["O", 0.4968, 0.6083, 0.9834], ["O", 0.2402, 0.7466, 0.2102], ["O", 0.3331, 0.7001, 0.5921]]}, "run_times": ["r²SCAN and HSE06 on the channel's crystal in our DFT code (4 atoms): 11 s on 16 vCPUs (Intel Xeon).", "melt, quench and vibrations of the glass with PET-MAD, 6 runs (96 atoms): 793 to 2,011 s each on 4 vCPUs (AMD EPYC, Intel Xeon).", "r²SCAN relaxation of the glass in our DFT code, 6 runs (96 atoms): 142 to 574 s each on 16 vCPUs (AMD EPYC, Intel Xeon).", "levels of the glass in our DFT code, once with HSE06 and twice with dielectric-dependent PBE0, 6 runs (96 atoms): 222 to 411 s each on 16 vCPUs (AMD EPYC, Intel Xeon).", "melt and quench of the insulator on the channel with PET-MAD, 10 runs (273 atoms): 825 to 3,302 s each on 16 vCPUs (AMD EPYC, Intel Xeon).", "r²SCAN relaxation of the stack in our DFT code, 10 runs (363 atoms): 360 to 1,024 s each on 16 vCPUs (AMD EPYC, Intel Xeon)."]}